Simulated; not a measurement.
{"formula": "CaSiF6", "space_group": "Fm-3m", "property": "Seebeck coefficient against doping and temperature", "of": {"carriers": "holes"}, "method": {"name": "Boltzmann equation at a constant relaxation time, on r²SCAN's bands with spin–orbit coupling", "program": "The DFT code and BoltzTraP2 26.3.1", "known_error": "In our only tests with gaps over 1 eV in r²SCAN, on three oxides and TiCoSb, whose gaps reach 2.2 eV, it fell short of all 14 measured coefficients, typically by a third."}, "notes": ["BoltzTraP2 interpolated the bands from 32 k-points that symmetry leaves distinct, and misses further points near the edges by about 1 meV.", "Each mass is that of one parabolic band with as many holes and the same conductivity or Seebeck coefficient.", "While one sign of carrier conducts, the coefficient depends on how the relaxation time changes with energy, and not on its length. The second set of values has scattering in proportion to the density of states, which in doped crystals missed measurements by more, nearly always falling short, and sometimes had the wrong sign.", "Doping only moves the Fermi level in the static crystal's bands, which is crude at 10²¹ per cm³. Phonon drag and polarons are left out, and whether the crystal can be so doped or so heated isn't calculated.", "The remaining notes are on the crystal's structure and ground state.", "The gap of a halide in r²SCAN is typically 25 to 35% too narrow, by our tests."], "caution": "Some of these results are doubtful; see the notes after them.", "structure": {"cell": {"a": 7.866}, "sites": [["Ca", "4a", 0, 0, 0], ["Si", "4b", 0.5, 0.5, 0.5], ["F", "24e", 0.2851, 0, 0]], "relaxed_in": "r²SCAN", "starting_structure": "a calculated one, made by putting other elements into a structure from the Materials Project or the Crystallography Open Database and relaxing it with the learned potential PET-OMat"}, "values": {"net_doping_per_cm3": [1e+18, 1e+19, 1e+20, 1e+21], "seebeck_coefficient_microvolt_per_K": {"300 K": [846, 648, 450, 251], "600 K": [893, 694, 496, 297], "900 K": [917, 719, 520, 322]}, "seebeck_coefficient_with_scattering_by_density_of_states_microvolt_per_K": {"300 K": [822, 624, 426, 231], "600 K": [883, 685, 486, 288], "900 K": [919, 721, 523, 325]}, "conductivity_over_relaxation_time_1e18_per_ohm_m_s": {"300 K": [0.0043, 0.043, 0.43, 4.3], "600 K": [0.0034, 0.034, 0.34, 3.3], "900 K": [0.0027, 0.027, 0.27, 2.6]}, "fermi_level_below_the_valence_band_top_eV": {"300 K": [-0.2, -0.14, -0.08, -0.01], "600 K": [-0.44, -0.32, -0.2, -0.08], "900 K": [-0.7, -0.52, -0.34, -0.16]}, "conductivity_mass_in_electron_masses": {"300 K": [6.5, 6.5, 6.5, 6.6], "600 K": [8.4, 8.4, 8.4, 8.5], "900 K": [10, 10, 10, 11]}, "seebeck_mass_in_electron_masses": {"300 K": [15, 15, 15, 15], "600 K": [11, 11, 11, 11], "900 K": [8.9, 8.9, 8.9, 8.7]}, "highest_power_factor_over_relaxation_time_1e10_W_per_m_K2_s": {"300 K": 27, "600 K": 29, "900 K": 27}, "doping_at_that_power_factor_per_cm3": {"300 K": 1e+21, "600 K": 1e+21, "900 K": 1e+21}, "seebeck_coefficient_at_that_power_factor_microvolt_per_K": {"300 K": 251, "600 K": 297, "900 K": 322}, "gap_of_these_bands_eV": 8.32}, "ground_state": {"method": "r²SCAN", "program": "dft", "energy_above_hull_meV_per_atom": 0, "magnetic_order": "none"}, "notes_on_the_results": {"notes": ["The holes are so heavy that they may hop rather than move in bands, which the calculation assumes.", "The bands have a gap of 8.32 eV, against a gap of 8.33 eV without spin–orbit coupling.", "Within 0.3 eV of their top, the valence bands have maxima at Γ (one valley, shared by 2 bands) and at Γ (one valley, 0.03 eV lower).", "The highest power factor is sought among the dopings of 10¹⁷ to 10²¹ per cm³ that give the coefficient the carriers' own sign, and leave the Fermi level within 0.5 eV of the gap. At 300, 600 and 900 K it is still rising at one of those limits."]}, "run_times": {"this_property": ["r²SCAN+SOC single point with band energies, 2 runs (8 atoms, 4×4×4 k-mesh): 6 s (bands at 2 k-points) and 10 s (bands at 20 k-points) on 4 vCPUs (AMD EPYC).", "r²SCAN+SOC single point with band energies (8 atoms, 4×4×4 k-mesh, bands at 38 k-points): 6 s on 16 vCPUs (AMD EPYC).", "BoltzTraP2, band interpolation and Boltzmann transport (8 atoms, 10 bands, 32 irreducible k-points): 7 s on 4 vCPUs (AMD EPYC).", "BoltzTraP2, band interpolation and search for valleys (8 atoms, 10 bands, 32 irreducible k-points): 3 s on 4 vCPUs (AMD EPYC).", "Together these used 3.3 vCPU-minutes."]}}